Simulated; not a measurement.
{"formula": "K2MoBr5Cl", "space_group": "C2", "property": "band gap", "method": {"name": "HSE06, without phonons or spin–orbit coupling", "program": "dft", "known_error": "In our one test on a magnet of a 4d or 5d metal HSE06's gap was about 2 eV wider than the measured one, and in 44 magnetic insulators of 3d metals it missed by 0.7 eV on average."}, "notes": ["Whether the gap is direct is judged in the zone of the magnetic cell, which is twice as large as the crystal's primitive cell and folds its bands.", "An atomic sphere holds only a third to three quarters of a 4d or 5d ion's spin.", "The remaining notes are on the crystal's structure and ground state.", "r²SCAN+U+rVV10 can choose the wrong magnetic order, or give one to a crystal that really has none.", "With a U, an order of the d orbitals can distort a crystal far more than it really does."], "caution": "The crystal's structure or ground state is in some doubt; see the notes after the results.", "structure": {"cell": {"a": 10.021, "b": 10.08, "c": 7.319, "beta": 132.89}, "sites": [["K", "2a", 0, 0, 0], ["K", "2a", 0, 0.4893, 0], ["Mo", "2b", 0, 0.7472, 0.5], ["Br", "2b", 0, 0.4959, 0.5], ["Br", "4c", 0.2131, 0.7459, 0.9805], ["Br", "4c", 0.2239, 0.2424, 0.4505], ["Cl", "2b", 0, 0.9826, 0.5]], "relaxed_in": "r²SCAN+U+rVV10 (U = 2.7 eV on Mo)", "starting_structure": "a calculated one from the Alexandria database"}, "values": {"band_gap_eV": 1.26, "gap_type": "direct", "least_direct_gap_eV": 1.26, "sizes_of_the_largest_moments_within_atomic_spheres_μB": {"Mo": 1.39}}, "ground_state": {"method": "r²SCAN+U+rVV10", "program": "dft", "energy_above_hull_meV_per_atom": 19, "band_gap_eV": 0.9, "magnetic_order": "antiferromagnetic"}, "notes_on_the_results": {"notes": ["The remaining notes are on the crystal's structure and ground state.", "The crystal's relaxation began in space group I4mm with 9 atoms in the primitive cell, and didn't keep that symmetry.", "The gap in r²SCAN+U+rVV10 may be too narrow, but a U on Mo or W can also open a gap in a crystal that is really a metal."]}, "run_times": {"this_property": ["HSE06 single point with band energies (18 atoms, 16 k-points, bands at 5 k-points, spin-polarised): 1.7 min on 16 vCPUs (Intel Xeon).", "HSE06 single point with band energies (18 atoms, 16 k-points, bands at 5 k-points, spin-polarised): 72 s on 32 vCPUs (Intel Xeon).", "PBEsol+U single point, 2 runs (18 atoms, 4 k-points, spin-polarised): 9 to 12 s each on 4 vCPUs (Intel Xeon).", "PBEsol+U search for the lowest filling of the orbitals (18 atoms, 4 k-points, spin-polarised, light settings): 94 s on 4 vCPUs (Intel Xeon).", "Together these used 73 vCPU-minutes."]}}